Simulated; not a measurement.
{"material": "amorphous SiO₂/largely crystalline HfO₂ with an oxide layer of 75% Ba and 25% Ag", "family": "dipole layers between amorphous silica and largely crystalline hafnia", "design": {"dopant": "Ba", "codopant": "Ag", "share": 25}, "added_cations_1e14_per_cm2": {"Ag": 1.81, "Ba": 5.44}, "method": "Learned potentials made this structure. NEP89 quenched the two films, and PET-MAD relaxed them, and then, with every mass set to 25 u, melted the middle of the stack at 5000 K, held it at 3200 K for 4.5 ps, cooled it to 1400 K in 9 ps and then to 100 K, and relaxed it. r²SCAN at 500 eV (PAW, Γ point, dipole correction) then relaxed it for up to 12 steps, towards 0.12 eV/Å. Atoms tagged 0 stayed where the potentials put them, and those tagged 2 moved as one body. The undoped stacks' and crystalline oxides' values were calculated beforehand in the DFT code, with the same PAW files. A threshold shift is the vacuum step of a blank, which is the same stack with a layer of HfO₂, less this stack's.", "check_against_measurements": "This method missed its check: for six elements, differences between mean shifts were 0.32 V off, where 0.25 was allowed and predicting no change gives 0.44. That supports a large change's direction, and not its size. The other quantities are unchecked. No measured shift was compared for Ag. No measured shift was compared for Ba.", "limits": "There is no silicon channel, gate metal or fixed charge, and the layer was put at the interface by hand. The potentials have no explicit long-range electrostatics. PET-MAD's energies favour large dipoles more than r²SCAN's do, so it probably exaggerates differences between layers. The slab's free faces can set its gap. The melt's height is fixed by an assumed volume for each oxide, which the added thickness mostly repeats.", "note": "This is one small glass. Its step scatters from glass to glass by 0.6 to 1.2 V, depending on the layer, so only the mean of many is a prediction. A state's shares are as the DFT code divides it among the atoms, and another division would give other shares.", "zero_of_the_shifts": "The blank only adds HfO₂ to HfO₂, which should shift nothing, yet its vacuum step lies 0.26 ± 0.05 V from that of the stack with no layer, for an unknown cause. So the zero of these shifts is unsure by about that much, and those from the blank were mostly more negative than the measured ones.", "threshold_shift_of_all_cells_V": {"mean": -1.365, "standard_error": 0.095, "cells": 126, "mean_from_the_stack_with_no_layer": -1.102}, "r2SCAN": {"vacuum_step_hafnia_less_silica_eV": 0.304, "slab_gap_eV": 3.391, "highest_filled_state_shares": {"O": 0.54, "Si": 0.01, "Hf": 0.02, "Ba": 0.02, "Ag": 0.41}, "lowest_empty_state_shares": {"O": 0.52, "Si": 0.08, "Hf": 0.05, "Ba": 0.14, "Ag": 0.2}, "threshold_shift_V": -1.798, "largest_force_left_eV_per_angstrom": 0.11, "dopants": {"Ag": {"effective_coordination_number": 2.0, "oxygen_bond_angstrom": 2.069, "share_of_its_oxygens_on_Si": 0.5, "share_of_its_oxygens_on_Hf": 0.5}, "Ba": {"effective_coordination_number": 5.09, "oxygen_bond_angstrom": 2.693, "share_of_its_oxygens_on_Si": 0.54, "share_of_its_oxygens_on_Hf": 0.54}}, "Si_O_Si_bridges": 43, "oxygens_on_one_Si": 10, "O_O_bonds": 0}, "HSE06_on_that_structure": {"vacuum_step_hafnia_less_silica_eV": 0.242, "slab_gap_eV": 4.343}, "structure_from_the_learned_potentials": {"cell_angstrom": [10.5, 10.5, 29.0], "elements": "O Si Si O O Si Si O O Si O O Si O O O O O Si O O O O O O O O O Si O O Si O O O Si Si O O O Si O O O Si O O Si O O Si Si Si O Si O O O O Si O O Si Si Si O Si Si O O O O Hf Hf O Hf Hf O O O Hf Hf O O O O O O O O O O Hf O O O Hf Hf Hf O O O O O O Hf O Hf O O O O O O O O O Hf Hf Hf O O O Hf O O O Hf O O Hf Hf Hf O O Hf O O Hf O O Hf O Hf Ba O O O O Ba Ag Ba Ba Ba O Ba O O Ag", "tags": "100010111110100100110000101010101110111100001000010111000110101000100110121112112212122212122221121221112221121211222221211111121211212222111122111111111111111", "positions_angstrom": [[10.38, 10.496, 10.048], [2.773, 7.508, 5.972], [5.548, 6.995, 6.776], [3.584, 1.217, 7.717], [2.505, 2.059, 10.091], [3.217, 6.475, 8.482], [10.328, 4.859, 10.513], [1.467, 2.482, 12.556], [4.012, 10.396, 10.011], [3.73, 9.983, 11.567], [7.605, 2.65, 9.145], [2.497, 7.604, 7.571], [0.737, 2.151, 13.999], [8.548, 8.969, 5.814], [0.393, 4.509, 6.55], [10.454, 8.76, 12.172], [6.854, 7.806, 7.288], [10.115, 5.268, 8.913], [3.755, 1.362, 9.323], [4.134, 8.408, 11.624], [9.142, 8.653, 8.384], [6.147, 5.694, 6.014], [2.276, 0.732, 5.584], [8.913, 0.657, 7.351], [9.315, 3.853, 11.162], [10.33, 0.14, 5.206], [10.241, 0.902, 13.767], [8.212, 4.478, 7.257], [0.811, 9.55, 11.047], [4.796, 1.503, 5.434], [6.053, 4.115, 13.182], [2.027, 4.667, 6.504], [3.051, 6.621, 10.051], [7.113, 9.643, 12.893], [5.089, 2.159, 9.716], [0.05, 9.358, 8.804], [6.101, 3.325, 9.299], [1.856, 2.111, 15.21], [4.676, 0.233, 12.628], [2.124, 10.135, 11.773], [6.69, 4.342, 6.715], [7.545, 0.778, 5.09], [4.416, 7.71, 5.819], [2.776, 3.269, 6.094], [5.922, 10.391, 13.749], [5.593, 3.934, 7.857], [2.401, 5.958, 5.536], [9.656, 5.201, 7.366], [9.346, 6.672, 6.755], [6.54, 1.352, 14.206], [8.824, 0.057, 5.819], [2.255, 3.14, 11.315], [0.338, 7.148, 12.508], [1.04, 8.488, 9.792], [1.202, 10.078, 5.912], [2.55, 5.073, 7.992], [4.798, 6.534, 8.136], [1.99, 7.024, 12.446], [1.392, 4.364, 10.708], [6.364, 1.635, 5.847], [5.983, 4.399, 10.516], [6.475, 1.238, 7.43], [5.123, 4.468, 11.955], [3.366, 1.736, 6.201], [7.773, 1.135, 8.413], [0.888, 9.844, 7.502], [3.364, 6.96, 11.588], [8.456, 7.984, 7.08], [6.737, 3.186, 5.602], [10.123, 6.961, 13.907], [7.598, 0.146, 9.647], [1.851, 8.677, 5.318], [4.589, 3.058, 19.677], [4.549, 2.099, 23.484], [5.356, 9.591, 15.009], [8.013, 3.197, 19.802], [0.924, 8.541, 19.692], [2.798, 0.95, 23.908], [8.038, 1.828, 18.055], [8.069, 9.824, 18.217], [2.796, 10.016, 22.381], [6.301, 10.014, 22.379], [9.782, 1.963, 20.055], [4.549, 3.352, 21.902], [4.65, 4.452, 18.22], [6.301, 8.642, 23.849], [9.799, 8.641, 23.86], [8.06, 8.604, 21.897], [0.641, 9.726, 18.068], [2.797, 6.203, 23.909], [6.358, 9.781, 20.276], [4.549, 0.627, 22.093], [9.796, 4.761, 22.385], [8.048, 5.879, 22.089], [6.3, 0.95, 23.907], [2.785, 9.316, 20.14], [8.065, 8.364, 19.703], [4.548, 7.349, 23.481], [2.804, 5.522, 18.359], [1.041, 8.603, 21.897], [8.051, 3.354, 21.9], [9.776, 7.298, 20.008], [6.346, 7.265, 19.874], [2.791, 2.007, 19.607], [1.048, 0.63, 22.092], [2.795, 4.762, 22.387], [4.547, 5.876, 22.094], [1.081, 2.986, 19.834], [6.293, 4.492, 20.222], [6.3, 3.391, 23.855], [6.329, 1.944, 20.095], [8.051, 0.63, 22.089], [9.771, 9.828, 20.246], [8.137, 7.03, 18.109], [1.048, 3.352, 21.905], [2.794, 8.642, 23.849], [6.298, 6.201, 23.908], [8.051, 2.097, 23.482], [6.298, 4.763, 22.384], [6.343, 5.795, 18.397], [4.55, 8.602, 21.897], [0.979, 4.392, 18.458], [6.19, 5.783, 16.359], [6.348, 0.551, 18.621], [7.988, 4.533, 18.318], [10.01, 5.194, 16.6], [9.702, 4.526, 20.253], [8.05, 7.349, 23.48], [4.178, 6.976, 18.549], [9.794, 3.389, 23.858], [9.716, 0.591, 18.575], [0.814, 3.67, 16.445], [1.045, 7.35, 23.481], [2.846, 4.547, 20.206], [9.795, 6.198, 23.909], [9.799, 10.011, 22.382], [9.798, 0.946, 23.91], [1.046, 5.878, 22.093], [4.664, 8.509, 19.732], [4.994, 1.882, 17.893], [2.531, 4.708, 16.483], [9.745, 5.773, 18.556], [2.798, 3.392, 23.86], [1.048, 2.096, 23.487], [8.381, 5.189, 14.657], [4.934, 9.672, 18.159], [0.522, 2.019, 17.736], [10.324, 3.406, 14.586], [3.732, 3.603, 11.826], [9.22, 9.312, 14.62], [5.743, 7.701, 15.735], [8.191, 1.863, 11.928], [4.702, 3.689, 15.561], [2.844, 0.442, 17.278], [10.195, 6.312, 11.288], [6.917, 8.539, 10.613], [4.544, 6.006, 12.127], [1.314, 6.926, 18.556], [7.454, 1.676, 16.037]]}, "structure_after_r2SCAN": {"cell_angstrom": [10.5, 10.5, 29.0], "elements": "O Si Si O O Si Si O O Si O O Si O O O O O Si O O O O O O O O O Si O O Si O O O Si Si O O O Si O O O Si O O Si O O Si Si Si O Si O O O O Si O O Si Si Si O Si Si O O O O Hf Hf O Hf Hf O O O Hf Hf O O O O O O O O O O Hf O O O Hf Hf Hf O O O O O O Hf O Hf O O O O O O O O O Hf Hf Hf O O O Hf O O O Hf O O Hf Hf Hf O O Hf O O Hf O O Hf O Hf Ba O O O O Ba Ag Ba Ba Ba O Ba O O Ag", "tags": "100010111110100100110000101010101110111100001000010111000110101000100110121112112212122212122221121221112221121211222221211111121211212222111122111111111111111", "positions_angstrom": [[10.368, 10.48, 10.06], [2.773, 7.508, 5.972], [5.548, 6.995, 6.776], [3.584, 1.217, 7.717], [2.512, 2.05, 9.948], [3.217, 6.475, 8.482], [10.295, 4.816, 10.496], [1.352, 2.256, 12.262], [3.985, 10.324, 9.924], [3.726, 9.901, 11.479], [7.614, 2.646, 9.126], [2.497, 7.604, 7.571], [0.725, 1.795, 13.707], [8.548, 8.969, 5.814], [0.393, 4.509, 6.55], [10.434, 8.658, 12.133], [6.854, 7.806, 7.288], [10.115, 5.268, 8.913], [3.787, 1.318, 9.3], [4.139, 8.335, 11.57], [9.142, 8.653, 8.384], [6.147, 5.694, 6.014], [2.276, 0.732, 5.584], [8.913, 0.657, 7.351], [9.245, 3.841, 11.123], [10.33, 0.14, 5.206], [10.348, 0.469, 13.507], [8.212, 4.478, 7.257], [0.782, 9.508, 11.067], [4.796, 1.503, 5.434], [6.043, 3.984, 13.011], [2.027, 4.667, 6.504], [3.033, 6.579, 10.044], [7.132, 9.485, 12.727], [5.128, 2.094, 9.711], [0.05, 9.358, 8.804], [6.1, 3.294, 9.285], [1.919, 1.88, 14.82], [4.692, 0.18, 12.48], [2.135, 10.053, 11.74], [6.69, 4.342, 6.715], [7.545, 0.778, 5.09], [4.416, 7.71, 5.819], [2.776, 3.269, 6.094], [5.972, 10.31, 13.535], [5.593, 3.934, 7.857], [2.401, 5.958, 5.536], [9.656, 5.201, 7.366], [9.346, 6.672, 6.755], [6.595, 1.294, 13.842], [8.824, 0.057, 5.819], [2.211, 3.067, 11.192], [0.324, 7.077, 12.482], [1.034, 8.479, 9.772], [1.202, 10.078, 5.912], [2.55, 5.073, 7.992], [4.798, 6.534, 8.136], [1.98, 6.968, 12.444], [1.356, 4.318, 10.651], [6.364, 1.635, 5.847], [5.888, 4.428, 10.416], [6.475, 1.238, 7.43], [5.062, 4.403, 11.864], [3.366, 1.736, 6.201], [7.773, 1.135, 8.413], [0.888, 9.844, 7.502], [3.345, 6.905, 11.585], [8.456, 7.984, 7.08], [6.737, 3.186, 5.602], [10.086, 6.83, 13.853], [7.599, 0.118, 9.613], [1.851, 8.677, 5.318], [4.578, 2.727, 19.142], [4.538, 1.757, 22.923], [5.403, 9.564, 14.825], [8.0, 2.896, 19.261], [0.909, 8.228, 19.13], [2.787, 0.609, 23.347], [8.075, 1.543, 17.59], [8.079, 9.529, 17.587], [2.785, 9.674, 21.82], [6.29, 9.673, 21.818], [9.79, 1.639, 19.569], [4.538, 3.01, 21.341], [4.638, 4.136, 17.685], [6.29, 8.3, 23.288], [9.788, 8.299, 23.299], [8.049, 8.262, 21.336], [0.565, 9.383, 17.469], [2.786, 5.861, 23.348], [6.373, 9.468, 19.696], [4.538, 0.285, 21.532], [9.785, 4.419, 21.824], [8.037, 5.538, 21.528], [6.289, 0.608, 23.346], [2.766, 9.0, 19.555], [8.056, 8.067, 19.132], [4.537, 7.008, 22.92], [2.806, 5.217, 17.839], [1.03, 8.262, 21.336], [8.04, 3.012, 21.339], [9.76, 6.993, 19.462], [6.352, 6.958, 19.322], [2.79, 1.668, 19.06], [1.037, 0.289, 21.531], [2.784, 4.421, 21.826], [4.536, 5.535, 21.533], [1.084, 2.648, 19.302], [6.284, 4.168, 19.666], [6.289, 3.05, 23.294], [6.313, 1.617, 19.53], [8.04, 0.288, 21.528], [9.753, 9.505, 19.681], [8.145, 6.742, 17.545], [1.037, 3.01, 21.344], [2.784, 8.301, 23.288], [6.288, 5.86, 23.347], [8.04, 1.755, 22.922], [6.288, 4.422, 21.823], [6.317, 5.494, 17.874], [4.539, 8.26, 21.336], [0.98, 4.093, 17.958], [6.13, 5.58, 15.859], [6.334, 0.241, 18.039], [7.968, 4.228, 17.745], [10.042, 4.932, 16.104], [9.679, 4.204, 19.696], [8.039, 7.008, 22.919], [4.176, 6.66, 18.029], [9.783, 3.047, 23.298], [9.716, 0.304, 18.075], [0.822, 3.401, 16.0], [1.034, 7.008, 22.921], [2.846, 4.203, 19.661], [9.784, 5.856, 23.349], [9.788, 9.67, 21.822], [9.788, 0.604, 23.349], [1.035, 5.536, 21.533], [4.66, 8.196, 19.19], [4.977, 1.566, 17.342], [2.514, 4.468, 15.966], [9.743, 5.475, 18.045], [2.788, 3.05, 23.299], [1.037, 1.755, 22.926], [8.287, 4.945, 14.327], [4.936, 9.342, 17.618], [0.527, 1.71, 17.26], [10.191, 2.963, 14.255], [3.661, 3.537, 11.776], [9.175, 9.019, 14.778], [5.732, 7.568, 15.376], [8.405, 1.623, 11.844], [4.653, 3.292, 15.158], [2.848, 0.087, 16.767], [10.197, 6.267, 11.245], [6.927, 8.428, 10.533], [4.501, 5.929, 12.116], [1.31, 6.618, 18.025], [7.616, 1.571, 15.586]]}, "run_times": ["melt and quench of 2 cells with the learned potential PET-MAD, 64 runs (159 atoms): 2,078 to 5,082 s each on 4 vCPUs (AMD EPYC, Intel Xeon).", "r²SCAN relaxation, 126 runs (159 atoms): 127 to 819 s each on 16 vCPUs (AMD EPYC, Intel Xeon).", "HSE06 single point, 4 runs (159 atoms): 568 to 1,014 s each on 16 vCPUs (AMD EPYC, Intel Xeon)."]}